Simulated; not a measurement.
{"formula": "CsSb4O6I", "space_group": "P6/mmm", "property": "refractive index and optical absorption", "method": {"name": "r²SCAN+rVV10 by independent particles, moved to HSE06's gap, without excitons, local fields, phonons or spin–orbit coupling", "program": "dft", "known_error": "In our tests on 54 crystals with direct gaps over 1.2 eV, it missed the refractive index measured below the gap by 3% on average, while Abbe numbers were about a quarter too high, and absorption near the edge was often only half the measured."}, "notes": ["If p, d or f levels of Sb and I form a band edge, spin–orbit coupling mixes them, which can brighten a weak or forbidden transition, though not one that parity forbids.", "The onsets share the error of HSE06's gap. In our tests on 31 oxides and halides of Zn, Cd, Ga, In, Ge, Sn or Sb, HSE06's gap was nearly always narrower than the measured one, by 0.55 eV on average.", "The remaining notes are on the crystal's structure and ground state.", "The gap in r²SCAN+rVV10 is typically 20 to 30% too narrow, by our tests.", "With spin–orbit coupling a gap in r²SCAN+rVV10 is usually too narrow, so it needn't be nearer the real one than the gap without."], "caution": "Some of these results are doubtful; see the notes after them.", "values": {"refractive_index_at_long_wavelengths": 2.06, "electronic_permittivity": 4.24, "refractive_index_at_589_nm": 2.15, "refractive_index_at_589_nm_by_polarisation": {"across c": 2.22, "along c": 2.01}, "birefringence_at_long_wavelengths": 0.167, "birefringence_at_589_nm": 0.205, "abbe_number": 16, "onset_of_direct_absorption_at_1_per_μm_eV": 3.87, "onset_above_band_gap_eV": 0.57, "onset_of_direct_absorption_at_10_per_μm_eV": 3.92, "direct_absorption_at_589_nm_per_μm": 0, "efficiency_of_an_ideal_solar_cell_0.5_μm_thick_by_direct_absorption_percent": 0.2}, "structure": {"cell": {"a": 5.774, "c": 9.619}, "sites": [["Cs", "1a", 0, 0, 0], ["Sb", "4h", "1/3", "2/3", 0.2907], ["O", "6i", 0.5, 0, 0.1808], ["I", "1b", 0, 0, 0.5]], "relaxed_in": "r²SCAN+rVV10", "starting_structure": "a calculated one, made by putting other elements into a structure from the Materials Project or the Crystallography Open Database and relaxing it with the learned potential PET-OMat"}, "ground_state": {"method": "r²SCAN+rVV10", "program": "dft", "energy_above_hull_meV_per_atom": 36, "magnetic_order": "none"}, "notes_on_the_results": {"notes": ["Every transition is moved up by 0.56 eV, which makes the least direct gap 3.62 eV, as in HSE06. The band gap in HSE06 is 3.29 eV, and without phonons nothing is absorbed between the two.", "The transition across r²SCAN+rVV10's least direct gap, at Γ, is forbidden or nearly so: its Kane energy 2|p|²/m is under 0.01 eV. The first transition at that point whose mean Kane energy is 1 eV or more lies 1.15 eV higher.", "The polarisations' onsets lie close together: their spread, from where one reaches 1 per μm to where all do, is 0.07 eV.", "Up to 11 eV, the mean ε₂, smoothed by 0.1 eV, has peaks of 3.6 at 4.0 eV, 6.3 at 5.2 eV, 7.7 at 5.9 eV and 4.0 at 7.3 eV.", "Spin–orbit coupling, which is left out, narrows the least direct gap by 0.13 eV, and may move the onsets by as much."]}, "run_times": {"this_property": ["HSE06 single point with band energies (12 atoms, 48 k-points, bands at 5 k-points): 23 s on 16 vCPUs (Intel Xeon).", "r²SCAN+rVV10 single point with independent-particle optics (12 atoms, 75 k-points, 113 bands, k·p interpolation between the k-points): 48 s on 4 vCPUs (Intel Xeon).", "r²SCAN+rVV10 single point with independent-particle optics (12 atoms, 75 k-points, 1 k-point for the optics, 24 empty bands): 25 s on 4 vCPUs (Intel Xeon).", "Together these used 11 vCPU-minutes."]}}